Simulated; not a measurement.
{"formula": "La2H2I3Cl", "space_group": "P3m1", "property": "effective masses", "method": {"name": "r²SCAN+rVV10 without spin–orbit coupling or phonons, as the bare bands' conductivity masses, averaged over each edge's carriers at 300 K", "program": "The DFT code and BoltzTraP2 26.3.1", "known_error": "In our tests against HSE06 with spin–orbit coupling, r²SCAN's mean masses were 8% off for the electrons of 12 semiconductors and 13% off for the holes of nine, which were mostly too light."}, "notes": ["A carrier's mass is the harmonic mean over directions.", "The distance to the next band is the least at one k-point, among the states within 0.1 eV of the edge.", "Spin–orbit coupling on its heavy atoms can change the masses markedly.", "Values are capped at 50 mₑ. A heavier mass is only rough, and the interpolation's noise can make it far too light.", "Coordinates of k are in the reciprocal axes of the conventional cell.", "The remaining notes are on the crystal's structure and ground state.", "The gap of a halide in r²SCAN+rVV10 is typically 25 to 35% too narrow, by our tests.", "With spin–orbit coupling a gap in r²SCAN+rVV10 is usually too narrow, so it needn't be nearer the real one than the gap without."], "caution": "Some of these results are doubtful; see the notes after them.", "structure": {"cell": {"a": 4.174, "c": 14.85}, "sites": [["La", "1a", 0, 0, 0], ["La", "1a", 0, 0, 0.4721], ["H", "1b", "1/3", "2/3", 0.4754], ["H", "1c", "2/3", "1/3", 1], ["I", "1b", "1/3", "2/3", 0.1479], ["I", "1b", "1/3", "2/3", 0.8521], ["I", "1c", "2/3", "1/3", 0.6212], ["Cl", "1c", "2/3", "1/3", 0.3584]], "relaxed_in": "r²SCAN+rVV10", "starting_structure": "a calculated one from the Open Quantum Materials Database"}, "values": {"electron_mass_mₑ": 1.9, "electron_masses_by_direction_mₑ": {"in the ab plane": 1.3, "along c": "over 50"}, "electron_density_of_states_mass_mₑ": 2.0, "effective_density_of_conduction_states_at_300_K_per_cm3": 7.1e+19, "conduction_bottom_at": "A", "distance_to_the_next_conduction_band_eV": 0.14, "hole_mass_mₑ": 2.3, "hole_masses_by_direction_mₑ": {"in the ab plane": 1.5, "along c": "over 50"}, "hole_density_of_states_mass_mₑ": 5.3, "effective_density_of_valence_states_at_300_K_per_cm3": 3.1e+20, "valence_top_at": "near k = (0.08, 0, 0.07)", "distance_to_the_next_valence_band_eV": 0.11}, "ground_state": {"method": "r²SCAN+rVV10", "program": "dft", "energy_above_hull_meV_per_atom": 3, "magnetic_order": "none"}, "notes_on_the_results": {"notes": ["Electrons, whose edge lies at A: 1.26 mₑ in the ab plane and 140 along c, with a harmonic mean of 1.87. Their density-of-states mass, with all bands and valleys, is 2.00 mₑ. At the edge's own wavevector, the next band lies 0.20 eV higher. Among the states within 0.1 eV of the edge, that vertical distance falls to about 0.14 eV.", "Holes, whose edge lies at a point near k = (0.08, 0, 0.07): 1.52 mₑ in the ab plane and 98 along c, with a harmonic mean of 2.26. Their density-of-states mass, with all bands and valleys, is 5.30 mₑ. At the edge's own wavevector, the next band lies 0.20 eV lower. Among the states within 0.1 eV of the edge, that vertical distance falls to about 0.11 eV.", "HSE06 puts the conduction bottom at Γ, so the electrons' masses may differ from these."]}, "run_times": {"this_property": ["r²SCAN+rVV10 single point with band energies, 3 runs (8 atoms, 72 k-points): from 15 s (bands at 1 k-point) to 32 s (bands at 61 k-points) on 4 vCPUs (Intel Xeon), summing to 70 s.", "r²SCAN+rVV10 single point with band energies, 3 runs (8 atoms, 72 k-points): from 11 s (bands at 125 k-points) to 17 s (bands at 320 k-points) on 16 vCPUs (Intel Xeon), summing to 45 s.", "BoltzTraP2, band interpolation and Boltzmann transport (8 atoms, 14 bands, 202 irreducible k-points): 6 s on 4 vCPUs (AMD EPYC).", "Together these used 17 vCPU-minutes."]}}